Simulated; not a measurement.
{"formula": "Mn3Nb(PO4)4", "space_group": "P1", "property": "surface energy and band edges", "of": {"face": "(0 1 1)", "terminations": ["O, with Mn at 0.32 Å and PO at 1.34 Å beneath it as cut", "O, with Mn at 0.46 Å and O at 1.33 Å beneath it as cut"]}, "method": {"name": "r²SCAN+U (U = 1.7 eV on Mn) on a slab", "program": "dft"}, "notes": ["The cut isn't flat, but goes round some atoms.", "The cut breaks 8.7 Mn–O (1.98 to 2.24 Å) and 1.7 Nb–O (2.01 Å) bonds per nm², for the two new faces together.", "The slab's two sides differ, so its energy and stress are their means, and any pair of numbers is in the order of the terminations.", "With a U, the d or f electrons at a face may have several states, and no other was sought.", "The slab is bare and stoichiometric. A learned potential (PET-OMat) chose its cut.", "The remaining notes are on the crystal's structure and ground state.", "In our tests on oxides, the gap in r²SCAN with a U missed measured ones by 0.5 eV on average, and was about as often too wide as too narrow.", "r²SCAN+U can choose the wrong magnetic order, or give one to a crystal that really has none."], "caution": "Some of these results are doubtful; see the notes after them.", "values": {"mean_surface_energy_J_per_m2": null, "ionisation_energy_eV": null, "electron_affinity_eV": null}, "structure": {"cell": {"a": 4.954, "b": 6.01, "c": 9.939, "alpha": 89.54, "beta": 88.68, "gamma": 89.56}, "sites": [["Mn", "1a", 0, 0, 0], ["Mn", "1a", 0.1394, 0.4854, 0.4407], ["Mn", "1a", 0.503, 0.4877, 0.947], ["Nb", "1a", 0.6326, 0.9805, 0.5071], ["P", "1a", 0.2264, 0.9862, 0.3189], ["P", "1a", 0.4768, 0.9753, 0.8244], ["P", "1a", 0.646, 0.4791, 0.6388], ["P", "1a", 0.9529, 0.4956, 0.1236], ["O", "1a", 0.2454, 0.9928, 0.1717], ["O", "1a", 0.2611, 0.4816, 0.0937], ["O", "1a", 0.3306, 0.176, 0.8851], ["O", "1a", 0.3362, 0.7682, 0.8848], ["O", "1a", 0.3493, 0.4816, 0.6138], ["O", "1a", 0.3779, 0.177, 0.3942], ["O", "1a", 0.3822, 0.79, 0.3907], ["O", "1a", 0.4153, 0.9756, 0.6646], ["O", "1a", 0.7264, 0.4797, 0.7839], ["O", "1a", 0.7779, 0.9769, 0.827], ["O", "1a", 0.7854, 0.2731, 0.5641], ["O", "1a", 0.7871, 0.6825, 0.5614], ["O", "1a", 0.8, 0.3051, 0.0514], ["O", "1a", 0.8178, 0.7048, 0.0668], ["O", "1a", 0.9228, 0.475, 0.2764], ["O", "1a", 0.9339, 0.9815, 0.3764]], "relaxed_in": "r²SCAN+U (U = 1.7 eV on Mn)", "starting_structure": "a calculated one from the Materials Project", "slab": {"atoms": 144, "thickness_A": 15.5, "surface_cell": {"a": 9.91, "b": 12.52, "gamma": 112.4}}}, "ground_state": {"method": "r²SCAN+U", "program": "dft", "energy_above_hull_meV_per_atom": 69, "magnetic_order": "antiferromagnetic"}, "notes_on_the_results": {"notes": ["As cut, the slab has an electric field inside, from a polar cut or from charge that passes between its sides, and it wasn't relaxed. Another termination of this face needn't have one. Such a field tilts a slab's levels, and makes its energy depend on its thickness. So its figures are unreliable, and none is given as a value.", "The remaining notes are on the crystal's structure and ground state.", "The crystal's relaxation began in space group Pm with 24 atoms in the primitive cell, and didn't keep that symmetry."], "on_the_method": {"known_error": "None applies, since it gives no value."}}, "run_times": {"this_property": ["The learned potential PET-OMat, first guess at the structure, which DFT may not use (48 atoms): 20 s on 4 vCPUs (AMD EPYC).", "The learned potential PET-OMat, screening and relaxations of candidate slabs, 10 runs: from 8 s (at most 96 atoms) to 11 min (at most 200 atoms, 7 faces) on 16 vCPUs, summing to 49 min.", "r²SCAN+U single point, 27 runs (spin-polarised): from 53 s (48 atoms, 72 k-points) to 46 min (240 atoms, 9 k-points, cell with vacuum) on 16 vCPUs, summing to 6.0 h.", "r²SCAN+U single point, 6 runs (spin-polarised, cell with vacuum): from 17 min (144 atoms, 30 k-points) to 75 min (240 atoms, 30 k-points) on 32 vCPUs (Intel Xeon), summing to 3.8 h.", "r²SCAN+U relaxation in a fixed cell, 7 runs (spin-polarised): from 6.6 min (48 atoms, 72 k-points, 8 steps) to 36 min (240 atoms, 4 k-points, cell with vacuum, 11 steps) on 16 vCPUs (Intel Xeon), summing to 2.1 h.", "r²SCAN+U single point with band energies, 4 runs (spin-polarised): from 36 s (48 atoms, 40 k-points, bands at 1 k-point) to 35 min (240 atoms, 9 k-points, bands at 14 k-points, cell with vacuum) on 16 vCPUs, summing to 68 min.", "HSE06 single point with band energies (48 atoms, 18 k-points, bands at 1 k-point, spin-polarised): 1.9 min on 32 vCPUs (Intel Xeon).", "HSE06 single point, 2 runs (spin-polarised, cell with vacuum): 2.7 h (96 atoms, 6 k-points) and 4.4 h (144 atoms, 4 k-points) on 32 vCPUs (Intel Xeon).", "Together these used 510 vCPU-hours.", "These runs were for 8 cuts of its faces together."]}}